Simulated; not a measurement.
{"formula": "UCoAl4", "space_group": "P-62m", "property": "plasma frequency and Fermi velocity", "method": {"name": "r²SCAN", "program": "The DFT code and BoltzTraP2 26.3.1", "known_error": "In our tests on 28 metals, its plasma frequencies missed the measured ones by 13% in the median and were mostly too high, most of all in the magnets Fe and FeSn, at 1.7 and 2.6 times the measured."}, "notes": ["BoltzTraP2 interpolated the bands from 528 irreducible k-points. The sums over the Fermi surface are at 300 K, without spin–orbit coupling. The plasma frequency is Drude's, unscreened. All electrons are taken to have one mean free path λ, which isn't calculated. Correlations that make electrons heavier are left out.", "In reality an actinide's 5f bands are much changed by spin–orbit coupling and by correlation, which are left out, so these figures are only a rough guide wherever those bands reach the Fermi level.", "These are the figures of the magnetic order that is given, and can change much with that order.", "The remaining notes are on the crystal's structure and ground state.", "r²SCAN puts the magnetic metals Cr, Fe and Co too low in energy beside many of their compounds, so one that has been made can seem unstable, most of all where that element is among its competing phases.", "A partly filled 5f shell has several states in r²SCAN, and a calculation can end in one that is up to 0.1 eV per atom above the lowest, with another gap and another ranking of the magnetic orders. In our tests, r²SCAN's volumes for metals with moments on uranium ran from 4% too small to 7% too large.", "DFT can miss strong correlation in the 5f bands of uranium, so the real states at the Fermi level may be quite different.", "r²SCAN can give a metal moments that are too large, or that the real one lacks, and can choose the wrong order."], "caution": "The crystal's structure or ground state is in some doubt; see the notes after the results.", "values": {"plasma_frequency_eV": 1.55, "rms_fermi_velocity_1e5_m_per_s": 1.67, "resistivity_times_mean_free_path_1e-16_ohm_m2": 38.6, "lowest_plasma_frequency_eV": 1.41, "highest_plasma_frequency_eV": 1.82, "resistivity_times_mean_free_path_along_best_axis_1e-16_ohm_m2": 28.2, "resistivity_times_mean_free_path_along_worst_axis_1e-16_ohm_m2": 47.4}, "structure": {"cell": {"a": 9.13, "c": 4.103}, "sites": [["U", "3f", 0.4062, 0, 0], ["Co", "1a", 0, 0, 0], ["Co", "2c", "1/3", "2/3", 0], ["Al", "3f", 0.7446, 0, 0], ["Al", "3g", 0.1663, 0, 0.5], ["Al", "6k", 0.1845, 0.7039, 0.5]], "relaxed_in": "r²SCAN", "starting_structure": "a measured one from the Crystallography Open Database"}, "ground_state": {"method": "r²SCAN", "program": "dft", "energy_above_hull_meV_per_atom": 25, "magnetic_order": "antiferromagnetic"}, "notes_on_the_results": {"notes": ["The plasma frequency is 1.41 eV in the ab plane and 1.82 along c, with a root mean square of 1.55. On their own k-mesh, these sums have 0.55 states per eV and atom at the Fermi level.", "The resistivity times λ is 47.4 × 10⁻¹⁶ Ω m² in the ab plane and 28.2 along c, with a harmonic mean of 38.6.", "The remaining notes are on the crystal's structure and ground state.", "The ground state's moments on uranium are the spins alone, without the orbital moments that spin–orbit coupling brings. The real moments on uranium, and their order, may be quite different, and in many such metals they vanish."]}, "run_times": {"this_property": ["r²SCAN single point with band energies, 14 runs (36 atoms, 6×6×6 k-mesh, spin-polarised): from 2.6 min (bands at 20 k-points) to 19 min (bands at 264 k-points) on 16 vCPUs (AMD EPYC), summing to 1.9 h.", "BoltzTraP2, band interpolation and Boltzmann transport, 5 runs (36 atoms): from 5 s (30 bands, 20 irreducible k-points) to 11 s (32 bands, 528 irreducible k-points) on 4 vCPUs, summing to 38 s.", "Together these used 31 vCPU-hours."]}}